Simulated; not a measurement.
{"property": "XPS core-level shifts at a defect", "host": "rhombohedral LaAlO₃", "formula": "LaAlO3", "space_group": "R-3c", "defect": "Ca on a site of La next to Hf on a site of Al", "symbol": "Ca_La–Hf_Al(0)", "charge": 0, "series": ["Core-level shifts of Hf in rhombohedral LaAlO₃", "Core-level shifts of Ca in rhombohedral LaAlO₃", "Core-level shifts of the host's atoms around a guest on a site of La next to Hf on a site of Al in rhombohedral LaAlO₃"], "method": "Every value is calculated by DFT, and not measured, in the plane-wave PAW program VASP 6.6.1. The cell has 160 sites, on a lattice from r²SCAN in our DFT code, with one mean-value k-point, a cutoff of 410 eV and the PAW files Al_GW, Ca_sv, Hf_sv_GW, La and O. The start is the lowest state of this charge in an earlier search of many sites, shapes and spins, in r²SCAN and HSE06. Its relaxation is in the meta-GGA r²SCAN, as a closed shell. That state's bonds, charges and core levels are used to choose at most three atoms, within 5.5 Å of the defect. On that structure, r²SCAN, the screened hybrid HSE06 and the GGA PBEsol give each one's binding energy as the difference of two total energies (ΔSCF), without and with a whole core hole. Its electron leaves the cell, the valence electrons relax, and the atoms and the other core electrons are held. The hole has no spin, and there is no spin–orbit coupling. Such an energy holds a constant of the PAW file, so only its shift is given, from a reference in the same supercell. Our own code aligns each cell with the perfect one by its far atoms' core levels, and takes out the potential of a charged defect's images, as Kumagai and Oba's point charges (Phys. Rev. B 89, 195205) in the crystal's calculated static permittivity. Bader charges are from critic2, with the smooth valence density summed in the whole density's basins, so they can differ from all-electron ones. The warm-ups start from neutral atoms' density, which in a charged cell draws a harmless warning from VASP's mixer (BRMIX).", "definitions": "A positive shift is to a higher binding energy. It's that between two peaks of one sample, with one Fermi level, in the limit of few defects. A defect that moves the Fermi level also moves all the peaks together, which isn't counted. A charged defect's own potential is counted, with no screening by free carriers or by a nearby defect of the other sign. The initial-state part is from the Kohn–Sham core level in the ground state, and the screening part is the rest, which is negative where the electrons screen the hole better than at the reference. The final state is the one that an SCF with a closed shell reached, and there are no satellites, widths or intensities. Few atoms lie beside a dilute defect, so a shift doesn't show that its peak could be seen. A small v is a vacancy.", "lab_check": "This method missed its lab check, whose mark was a mean miss of 25%. On 36 shifts of a host's atom with one or two known bonds changed, r²SCAN's mean miss was 0.63 eV, or 56% of the measured shifts' mean size (59% in HSE06 and 52% in PBEsol). Of the 34 that were measured at 0.3 eV or more, it gave 33 the right sign and 1 almost no shift, but it gave the smaller shift of Si–H in silicon the wrong sign. All are lines of O, C, Si, Ge or As, so no metal's line was checked, and none was measured at a lone defect in a bulk crystal. They are of the same bond at a surface, at an interface or in a film, where its strain, screening and charge differ. Our shift was too large in 13 of the 14 where our defect was charged (mostly O–H), and too small in 15 of the 22 where it was neutral. On 6 shifts between two forms of a guest, mostly in heavily doped or implanted samples, r²SCAN's mean miss was 2.55 eV (89%), with every sign right. Most of that miss is from two shifts in SiO₂ between forms of opposite charge, which it made about 2.5 times too large.", "known_error": "In our tests in r²SCAN, a cell about twice as large moved 35 shifts at 16 charged defects by a mean 0.02 eV (1.5% of their mean size) and at most 0.08, and 12 shifts at 6 neutral ones by a mean 0.04 eV (6%) and at most 0.15, at a deep defect in silicon. A cutoff of 600 eV with harder PAW files for the light elements moved 20 shifts by a mean 0.01 eV (0.7%). Like atoms' core levels in the perfect cells differ by up to 0.04 eV, and mostly by under 0.01, so a shift of under 0.1 eV means little. Searching 61 defects again, with three times the random moves, found a lower state at 7 of their 183 stable charges (4%).", "notes": ["A list of an atom's neighbours stops at twelve or fourteen, and may skip mere contacts, so more atoms can lie within its range of lengths.", "In our tests on a few gas molecules, this PAW file for Hf, with its frozen core, made Hf 4f shifts from the HfO₂ molecule's line about 0.3 eV (19%) larger than all-electron ΔSCF's in PySCF."], "lines": [{"line": "Hf 4f", "atom": "Hf1", "which": "the defect's own Hf", "neighbours_in_r²SCAN": "6 O at 2.00 to 2.04 Å", "Bader_charge_in_r²SCAN_e": 2.53, "against": "the line of Hf_Al(+1) in the same crystal", "shift_eV": {"r²SCAN": -0.15, "HSE06": -0.15, "PBEsol": -0.14}, "agreement_between_methods": "The three methods agree on the sign. They span 0.01 eV, or 7% of their mean size.", "parts_in_r²SCAN_eV": {"initial_state": -0.16, "screening": 0.01}, "alignment_and_images_included_in_r²SCAN_eV": -0.24, "reference_sites_in_r²SCAN": [{"neighbours": "6 O at 2.02 Å", "Bader_charge_e": 2.52}]}, {"line": "Ca 2p", "atom": "Ca2", "which": "the defect's own Ca", "neighbours_in_r²SCAN": "12 O at 2.45 to 3.06 Å and 1 Al at 3.11 Å", "Bader_charge_in_r²SCAN_e": 1.61, "against": "the line of Ca_La(-1) in the same crystal", "shift_eV": {"r²SCAN": 0.13, "HSE06": 0.13, "PBEsol": 0.11}, "agreement_between_methods": "The three methods agree on the sign. They span 0.02 eV, or 16% of their mean size.", "parts_in_r²SCAN_eV": {"initial_state": 0.13, "screening": 0.0}, "alignment_and_images_included_in_r²SCAN_eV": 0.19, "reference_sites_in_r²SCAN": [{"neighbours": "12 O at 2.50 to 2.88 Å", "Bader_charge_e": 1.62}]}, {"line": "O 1s", "atom": "O3", "which": "the O whose bonds the defect changes most, or one of several such, which is on or near a site of its own, 2.0 Å from the nearest part of the defect", "neighbours_in_r²SCAN": "1 Al at 1.84 Å, 1 Hf at 2.00 Å, 1 Ca at 2.49 Å and 3 La at 2.75 to 3.07 Å", "Bader_charge_in_r²SCAN_e": -1.46, "against": "the line of O in the perfect crystal", "shift_eV": {"r²SCAN": 0.21, "HSE06": 0.22, "PBEsol": 0.17}, "agreement_between_methods": "The three methods agree on the sign. They span 0.05 eV, or 25% of their mean size.", "parts_in_r²SCAN_eV": {"initial_state": 0.25, "screening": -0.04}, "alignment_and_images_included_in_r²SCAN_eV": -0.05, "reference_sites_in_r²SCAN": [{"neighbours": "2 Al at 1.90 Å and 4 La at 2.52 to 2.85 Å", "Bader_charge_e": -1.55}]}], "structure_in_r²SCAN": {"shape": "One Hf lies on a 6-fold site of Al, with 6 O at 2.00 to 2.04 Å. One Ca lies on a 12-fold site of La, with 12 O at 2.45 to 3.06 Å. Those two atoms are 3.39 Å apart.", "largest_force_eV_per_Å": 0.04, "triplet_above_the_closed_shell_at_this_structure_and_k_point_eV": 4.63, "nearest_and_most_shifted_atoms": {"columns": "atom, x, y and z (Å from the defect's middle), Bader charge (e), and initial-state shift (eV; Ca 2p, Hf 4f and O 1s) from its own site in the perfect crystal, or for one of the defect's own atoms from its reference", "rows": ["Hf1 0.006 1.593 -0.576 +2.53 -0.16", "Ca2 -0.006 -1.593 0.576 +1.61 +0.13", "O3 -0.006 -0.190 -1.483 -1.46 +0.25", "O4 1.358 0.958 0.761 -1.45 +0.32", "O5 -1.524 1.065 0.615 -1.45 +0.34", "O6 1.508 2.228 -1.785 -1.46 +0.36", "O7 -1.316 2.344 -1.923 -1.46 +0.36", "O8 0.015 3.420 0.341 -1.46 +0.32", "O9 1.294 -3.664 0.527 -1.58 -0.14", "O10 -1.265 -0.738 2.572 -1.57 -0.18", "O11 -1.394 -3.734 0.611 -1.57 -0.08", "O12 -2.675 -1.357 0.348 -1.56 -0.10", "O13 1.446 -0.834 2.718 -1.56 -0.16", "O14 0.002 -3.114 2.828 -1.56 -0.04", "O15 2.698 -1.358 0.358 -1.56 -0.10", "O16 -1.310 -2.449 -1.773 -1.56 -0.16"]}, "references": {"Ca_La(-1)": "One Ca lies on a 12-fold site of La, with 12 O at 2.50 to 2.88 Å.", "Hf_Al(+1)": "One Hf lies on a 6-fold site of Al, with 6 O at 2.02 Å."}, "primitive_cell_Å": ["-2.6844 1.5498 4.3704", "-2.6844 -1.5498 -4.3704", "0.0000 -3.0997 4.3704"], "supercell_matrix": [[-1, 1, -1], [-1, 1, 3], [3, 1, -1]], "nearest_image_Å": 13.1}, "run_times": ["r²SCAN relaxation in VASP, with core levels and a triplet's single point, 3 runs (160 atoms): 1,157 to 1,596 s each on 16 vCPUs (AMD EPYC).", "r²SCAN relaxation of the perfect cell in VASP, with core levels (160 atoms): 335 s on 16 vCPUs (Intel Xeon).", "r²SCAN single point in VASP, and its Bader charges in critic2, 4 runs (160 atoms): 338 to 440 s each on 16 vCPUs (AMD EPYC, Intel Xeon).", "r²SCAN single points without a core hole and with each, in VASP, from a semilocal warm-up, 4 runs (160 atoms): 639 to 1,609 s each on 16 vCPUs (AMD EPYC, Intel Xeon).", "HSE06 single point without a core hole, in VASP, from a semilocal warm-up, 4 runs (160 atoms): 1,939 to 3,830 s each on 16 vCPUs (AMD EPYC).", "HSE06 single point with a core hole, in VASP, from a semilocal warm-up, 6 runs (160 atoms): 1,308 to 3,305 s each on 16 vCPUs (AMD EPYC, Intel Xeon).", "PBEsol single points without a core hole and with each, in VASP, from a semilocal warm-up, 4 runs (160 atoms): 307 to 970 s each on 16 vCPUs (AMD EPYC).", "PBEsol single point without a core hole, in VASP, from a semilocal warm-up (160 atoms): 353 s on 16 vCPUs (AMD EPYC)."]}